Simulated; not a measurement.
{"formula": "Li5PuO5", "space_group": "C2/m", "property": "relaxed structure and formation energy", "method": {"name": "r²SCAN+U (U = 1 eV on Pu)", "program": "dft", "known_error": "On 18 oxides and halides of Np and Pu in our tests, each left out of the fit of its elements' energies, it missed measured formation enthalpies by 0.04 eV per atom on average, but, partly against estimated enthalpies, it put some halides 0.05 to 0.27 too low."}, "notes": ["A learned potential took the relaxation's first steps, and DFT finished it. No distortion of lower symmetry was looked for, except any that an order of spins or orbitals brings, so the crystal may be unstable against one.", "The values with spin–orbit coupling rest on a further run, with no atom moved and the spins started along c. All the others leave it out.", "The hull is built from a list of measured and predicted phases of these elements, in the same method. Most of those were relaxed by a learned potential and then loosely by DFT, which in a few left the potential's cell as it was.", "The energies of the metals with a U, and of O₂, F₂ and Cl₂, each have a shift that is fitted to measured formation enthalpies.", "The density takes Pu's mass number as 244.", "A label such as Li1 counts that element's sites, in the structure's order.", "The formation energy is relative to bcc Li, Pu's fitted energy and O₂'s fitted energy.", "Our list of phases has no other structure of this formula, so none was compared.", "The moments on plutonium are the spins alone, without the orbital moment, which opposes the spin and is usually as large or larger. The real moments on plutonium, and their order, may be quite different, or they may vanish.", "Plutonium has no stable isotope, so this crystal is radioactive.", "Its gap is called direct or indirect in the zone of the magnetic cell, which is twice as large as the crystal's primitive cell and folds its bands.", "The formation energy isn't corrected for spin–orbit coupling.", "In our tests on NpO₂ and PuO₂, the gap in r²SCAN+U was 0.9 to 1.4 eV too narrow (against the measured gaps in McCleskey et al., J. Appl. Phys. 113, 013515, 2013).", "r²SCAN+U can choose the wrong magnetic order, or give one to a crystal that really has none."], "caution": "Some of these results are doubtful; see the notes after them.", "values": {"formation_energy_eV_per_atom": -2.426, "energy_above_hull_meV_per_atom": 18, "band_gap_eV": 1.98, "gap_is_direct": true, "least_direct_gap_eV": 1.98, "density_g_per_cm3": 4.95, "volume_Å3_per_atom": 10.93, "magnetic_order": "antiferromagnetic", "kind_of_order_is_decided_in_this_method": true, "net_moment_μB_per_formula_unit": 0.0, "band_gap_with_spin_orbit_eV": 1.9, "dimensions_of_bonding": 3, "is_polar": false, "nearest_neighbours_Å": {"Li–O": 1.92, "Pu–O": 2.07}, "neighbours": {"Li1": "4 O (2 at 1.95 and 2 at 2.30 Å, the nearest two 180° apart) [LiO₄ square, uneven bonds]", "Li2": "5 O (2 at 1.92 to 1.93 and 3 at 2.20 to 2.36 Å, the nearest two 105° apart) [LiO₅ square pyramid]", "Li3": "5 O at 2.02 to 2.29 Å [LiO₅ square pyramid]", "Pu": "6 O (2 at 2.07, 2 at 2.13 and 2 at 2.16 Å) [PuO₆ octahedron]", "O1": "2 Pu at 2.16 Å and 4 Li (2 at 2.29 and 2 at 2.36 Å)", "O2": "5 Li at 1.92 to 2.19 Å and 1 Pu at 2.13 Å", "O3": "5 Li at 1.93 to 2.30 Å and 1 Pu at 2.07 Å"}, "shortest_distances_of_other_pairs_Å": {"Li–Li": 2.65, "Li–Pu": 2.91}, "lowest_mixture_of_other_formulas": [{"formula": "Li3PuO4", "space_group": "I4/mmm", "share_of_atoms": 0.727, "formation_energy_eV_per_atom": -2.599, "structure_is_by_analogy": true}, {"formula": "Li2O", "space_group": "Fm-3m", "share_of_atoms": 0.273, "formation_energy_eV_per_atom": -2.031, "structure_is_from": "the Materials Project"}], "energy_above_that_mixture_meV_per_atom": 18}, "structure": {"cell": {"a": 9.925, "b": 4.321, "c": 6.008, "beta": 111.01}, "sites": [["Li", "2a", 0, 0, 0], ["Li", "4i", 0.2859, 0, 0.159], ["Li", "4i", 0.313, 0, 0.6382], ["Pu", "2c", 0, 0, 0.5], ["O", "2d", 0, 0.5, 0.5], ["O", "4i", 0.149, 0, 0.3183], ["O", "4i", 0.1707, 0, 0.824]], "relaxed_in": "r²SCAN+U (U = 1 eV on Pu)", "before_relaxation": {"source": "a calculated one from the Alexandria database", "space_group": "C2/m", "cell": {"a": 10.048, "b": 4.317, "c": 6.058, "beta": 110.71}, "sites": [["Li", "2a", 0, 0, 0], ["Li", "4i", 0.2881, 0, 0.1608], ["Li", "4i", 0.3127, 0, 0.637], ["Pu", "2c", 0, 0, 0.5], ["O", "2d", 0, 0.5, 0.5], ["O", "4i", 0.148, 0, 0.319], ["O", "4i", 0.168, 0, 0.8227]]}}, "notes_on_the_results": {"notes": ["Through its 4 O, Li1 shares edges with 2 Li and 2 Pu, and corners with 12 Li (Li–O–Li 98 to 176°). Through its 5 O, Li2 shares edges with 6 Li and 2 Pu, and corners with 7 Li (Li–O–Li 98 to 180°) and 2 Pu. Through its 5 O, Li3 shares edges with 5 Li and 3 Pu, and corners with 9 Li (Li–O–Li 99 to 180°). Through its 6 O, Pu shares edges with 12 Li, and corners with 4 Li and 2 Pu (Pu–O–Pu 180°).", "The relaxed crystal is itself among the listed phases, one from Alexandria.", "Occupations of the f shells' natural orbitals, out of 1 for each spin, with U = 1 eV on Pu: Pu, majority 0.99 × 3, 0.38, 0.32, 0.24, 0.04 and minority 0.24, 0.21, 0.17, 0.09, 0.08, 0.07, 0.00. These 5f orbitals are found without spin–orbit coupling, which would mix them, so the real states are combinations of them.", "The electrons with a U may settle in several states, and this is the lowest that a search found in this cell."]}, "run_times": {"relaxation_and_ground_state": ["The learned potential PET-OMat, first guess at the structure, which DFT may not use (11 atoms): 9 s on 4 vCPUs (AMD EPYC).", "r²SCAN+U single point, 12 runs: from 12 s (11 atoms, 72 k-points, light settings) to 74 s (11 atoms, 72 k-points, spin-polarised) on 4 vCPUs (Intel Xeon), summing to 7.5 min.", "r²SCAN+U single point, 5 runs (spin-polarised): from 18 s (22 atoms, 50 k-points, light settings) to 77 s (22 atoms, 144 k-points) on 16 vCPUs (Intel Xeon), summing to 3.0 min.", "r²SCAN+U search for the lowest filling of the orbitals, 2 runs (spin-polarised, light settings): 26 s (22 atoms, 12 k-points) and 62 s (11 atoms, 30 k-points) on 4 vCPUs (Intel Xeon).", "r²SCAN+U relaxation (11 atoms, 72 k-points, spin-polarised, 10 steps): 54 s on 16 vCPUs (Intel Xeon).", "r²SCAN+U single point with band energies, 4 runs (22 atoms, spin-polarised): from 20 s (32 k-points, bands at 12 k-points) to 78 s (144 k-points, bands at 172 k-points) on 16 vCPUs (Intel Xeon), summing to 2.9 min.", "r²SCAN+U+SOC single point with band energies (22 atoms, 32 k-points, bands at 12 k-points): 2.8 min on 16 vCPUs (Intel Xeon).", "Together these used 3.2 vCPU-hours."]}}